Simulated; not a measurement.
{"formula": "NaBa2AlP3", "space_group": "C2/m", "property": "refractive index and optical absorption", "method": {"name": "r²SCAN+rVV10 by independent particles, moved to HSE06's gap, without excitons, local fields, phonons or spin–orbit coupling", "program": "dft", "known_error": "In our tests on 54 crystals with direct gaps over 1.2 eV, it missed the refractive index measured below the gap by 3% on average, while Abbe numbers were about a quarter too high, and absorption near the edge was often only half the measured."}, "notes": ["Coordinates of k are in the reciprocal axes of the conventional cell."], "caution": "Some of these results are doubtful; see the notes after them.", "structure": {"cell": {"a": 13.816, "b": 9.311, "c": 12.074, "beta": 107.51}, "sites": [["Na", "4g", 0, 0.2007, 0], ["Na", "4i", 0.1461, 0, 0.2245], ["Ba", "4e", 0.25, 0.25, 0], ["Ba", "4f", 0.25, 0.25, 0.5], ["Ba", "8j", 0.0289, 0.2763, 0.6865], ["Al", "4i", 0.1962, 0, 0.7382], ["Al", "4i", 0.4075, 0, 0.8838], ["P", "4i", 0.085, 0, 0.5191], ["P", "4i", 0.0872, 0, 0.8621], ["P", "4i", 0.4162, 0, 0.0886], ["P", "4i", 0.416, 0, 0.4864], ["P", "8j", 0.1855, 0.302, 0.2267]], "relaxed_in": "r²SCAN+rVV10", "starting_structure": "a guess, made by putting other elements into another crystal's structure, and relaxing or resizing it with learned potentials"}, "values": {"refractive_index_at_long_wavelengths": 2.78, "electronic_permittivity": 7.71, "refractive_index_at_589_nm": 3.21, "refractive_index_at_589_nm_by_polarisation": {"along b": 3.09, "at 23° from a": 3.21, "at 41° from c": 3.31}, "birefringence_at_long_wavelengths": 0.107, "birefringence_at_589_nm": 0.222, "abbe_number": null, "onset_of_direct_absorption_at_1_per_μm_eV": 1.78, "onset_above_band_gap_eV": 0.93, "onset_of_direct_absorption_at_10_per_μm_eV": 2.51, "direct_absorption_at_589_nm_per_μm": 4.2, "efficiency_of_an_ideal_solar_cell_0.5_μm_thick_by_direct_absorption_percent": 15.3}, "ground_state": {"method": "r²SCAN+rVV10", "program": "dft", "energy_above_hull_meV_per_atom": 0, "magnetic_order": "none"}, "notes_on_the_results": {"notes": ["Every transition is moved up by 0.43 eV, which makes the least direct gap 0.85 eV, as in HSE06. That is also its band gap.", "The transition across r²SCAN+rVV10's least direct gap, at the zone-boundary point k = (1, 0, 0), is weak: its Kane energy 2|p|²/m is 0.03 eV, as a mean over polarisations. The first transition at that point whose mean Kane energy is 1 eV or more lies 1.74 eV higher.", "Direct absorption that is under 1 per μm, but can still matter in a thick piece, begins at the least direct gap of 0.85 eV.", "Some polarisation reaches 1 per μm at 1.30 eV, and at 1.97 eV all of them do, a spread of 0.67 eV. The first polarisation lies along b and the last at 21° from c, 90° apart.", "Up to 8 eV, the mean ε₂, smoothed by 0.1 eV, has a peak of 10 at 4.7 eV.", "Light of 589 nm lies above the direct gap, so the index there is the real part of a complex one, which we haven't tested and which can change fast with the wavelength. The mean index rises by 0.2808 from 656 to 486 nm, for an Abbe number of 7.9, which doesn't count, since the crystal absorbs at or near those wavelengths.", "Sunlight (AM1.5G) offers 52.4 mA/cm² above the band gap of 0.85 eV, of which a film 500 nm thick on a mirror, with no reflection at its front, absorbs 30.5. With only the radiative loss of a perfect absorber with that gap, a film's efficiency would be 15.3%. That is as uncertain as the absorption near the edge.", "The shift exceeds the gap that it corrects, so the strength of the absorption near the edge is uncertain. Local fields, which are strong in a molecule or a molecular ion, would lower the index most along its bonds, and can halve the birefringence.", "The onsets share the error of HSE06's gap. In our tests on 27 semiconductors to which it gave under 1 eV, HSE06 missed the measured gap by 0.2 eV on average.", "The remaining notes are on the crystal's structure and ground state.", "In r²SCAN+rVV10, a gap as narrow as this crystal's is often half the real one, or less."]}, "run_times": {"this_property": ["HSE06 single point with band energies (28 atoms, 18 k-points, bands at 4 k-points): 54 s on 32 vCPUs (Intel Xeon).", "r²SCAN+rVV10 single point with independent-particle optics (28 atoms, 48 k-points, 24-point k-mesh for the optics, 267 bands, k·p interpolation between the k-points): 1.7 min on 16 vCPUs (Intel Xeon).", "r²SCAN+rVV10 single point with independent-particle optics (28 atoms, 48 k-points, 1 k-point for the optics, 76 empty bands): 55 s on 16 vCPUs (Intel Xeon).", "Together these used 70 vCPU-minutes."]}}